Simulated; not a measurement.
{"series": "dissociative adsorption, as the crystal changes (reaction: GeH₄(g) → GeH₃* + H*; face: (110); cover of the other sites: none; site: two bonded surface atoms)", "what_changes": "the crystal", "about": "These values are gathered from the members' own records, and the series may have further members that aren't given here. A pair of members is compared in the methods that have both. The methods disagree on it if two put it in opposite orders, each by more than any stated margin, and it's otherwise too close to tell if one is within that margin. Signs are counted likewise. A percentage is null where the mean size is within the margin. Agreement between methods doesn't show that they're right.", "quantities": [{"quantity": "the barrier from the lowest earlier minimum on the surface to the saddle, in eV", "methods_and_checks": ["Plane-wave PAW DFT on slabs in VASP 6.6.1, with no zero-point terms. A learned potential proposed the structures, r²SCAN+rVV10 converged them, and any other method is a single point on those. This sort of step missed our check against measurements. Against 3 measured activation energies of hydrides' and HCl's sticking on Si(001) and Ge(001), with zero-point terms added and the lowest of our mechanisms for each, r²SCAN+rVV10 was off by 0.33 eV on average (98% of their mean size), and too low in each. On the same structures the error was 0.26 eV (77%) in HSE06-D3(BJ), 0.21 eV (62%) in rev-vdW-DF2, 0.19 eV (57%) in RPBE. An apparent activation energy of sticking is only a rough measure of the saddle's energy from the gas. These checks, and any counts of repeated searches, are from calculations in our DFT code, another code. On our DFT code's structures for 81 cases, VASP's barriers and energies differed from that code's by a mean 0.016 eV in r²SCAN+rVV10 (1.4% of their mean size), by 0.009 eV or less in HSE06-D3(BJ) and RPBE (under 1%), and by 0.031 eV in rev-vdW-DF2 (3%). In the 38 quickest of 64 cases that were repeated whole, r²SCAN+rVV10's values differed by a median 0.013 eV (1%). But three of those searches ended with another path or site, and had values up to fourfold, or 1.5 eV, apart. RPBE has no dispersion term, so can put a state that dispersion binds, as it does a large adsorbed molecule, far too high. The methods' agreement is therefore also counted without it."], "members": [{"member": "AlAs, at two bonded surface atoms (bare Al and bare As)", "note": "Its reaction energy is for the product in which GeH₃ goes to the As atom and H to the Al atom, and its other values are for a path on which GeH₃ goes to the Al atom and H to the As atom.", "r²SCAN+rVV10": 1.07, "HSE06-D3(BJ)": 1.11, "rev-vdW-DF2": 1.02, "RPBE": 1.06}, {"member": "GaP, at two bonded surface atoms (bare Ga and bare P)", "note": "Its reaction energy is for the product in which GeH₃ goes to the P atom and H to the Ga atom, and its other values are for a path on which GeH₃ goes to the Ga atom and H to the P atom.", "r²SCAN+rVV10": 1.21, "HSE06-D3(BJ)": 1.25, "rev-vdW-DF2": 1.17, "RPBE": 1.24}], "agreement": {"margin": 0.03, "all methods but RPBE": {"on_each_member's_sign": {"agree": 2, "disagree": 0}, "on_each_pair's_order": {"agree": 1, "disagree": 0}}, "all methods": {"on_each_member's_sign": {"agree": 2, "disagree": 0}, "on_each_pair's_order": {"agree": 1, "disagree": 0}}, "HSE06-D3(BJ) against r²SCAN+rVV10": {"on_each_member's_sign": {"agree": 2, "disagree": 0}, "on_each_pair's_order": {"agree": 1, "disagree": 0}, "mean_difference": 0.04, "mean_absolute_difference_as_percent_of_the_mean_size": 3.5, "mean_absolute_difference_in_changes_between_members_as_percent_of_their_mean_size": 0.0}, "rev-vdW-DF2 against r²SCAN+rVV10": {"on_each_member's_sign": {"agree": 2, "disagree": 0}, "on_each_pair's_order": {"agree": 1, "disagree": 0}, "mean_difference": -0.045, "mean_absolute_difference_as_percent_of_the_mean_size": 3.9, "mean_absolute_difference_in_changes_between_members_as_percent_of_their_mean_size": 7.1}, "RPBE against r²SCAN+rVV10": {"on_each_member's_sign": {"agree": 2, "disagree": 0}, "on_each_pair's_order": {"agree": 1, "disagree": 0}, "mean_difference": 0.01, "mean_absolute_difference_as_percent_of_the_mean_size": 1.8, "mean_absolute_difference_in_changes_between_members_as_percent_of_their_mean_size": 28.6}}}, {"quantity": "the largest rise on the whole way from the reactants to the products, any desorption included, in eV", "methods_and_checks": ["Plane-wave PAW DFT on slabs in VASP 6.6.1, with no zero-point terms. A learned potential proposed the structures, r²SCAN+rVV10 converged them, and any other method is a single point on those. This sort of step missed our check against measurements. Against 3 measured activation energies of hydrides' and HCl's sticking on Si(001) and Ge(001), with zero-point terms added and the lowest of our mechanisms for each, r²SCAN+rVV10 was off by 0.33 eV on average (98% of their mean size), and too low in each. On the same structures the error was 0.26 eV (77%) in HSE06-D3(BJ), 0.21 eV (62%) in rev-vdW-DF2, 0.19 eV (57%) in RPBE. An apparent activation energy of sticking is only a rough measure of the saddle's energy from the gas. These checks, and any counts of repeated searches, are from calculations in our DFT code, another code. On our DFT code's structures for 81 cases, VASP's barriers and energies differed from that code's by a mean 0.016 eV in r²SCAN+rVV10 (1.4% of their mean size), by 0.009 eV or less in HSE06-D3(BJ) and RPBE (under 1%), and by 0.031 eV in rev-vdW-DF2 (3%). In the 38 quickest of 64 cases that were repeated whole, r²SCAN+rVV10's values differed by a median 0.013 eV (1%). But three of those searches ended with another path or site, and had values up to fourfold, or 1.5 eV, apart. RPBE has no dispersion term, so can put a state that dispersion binds, as it does a large adsorbed molecule, far too high. The methods' agreement is therefore also counted without it."], "members": [{"member": "AlAs, at two bonded surface atoms (bare Al and bare As)", "note": "Its reaction energy is for the product in which GeH₃ goes to the As atom and H to the Al atom, and its other values are for a path on which GeH₃ goes to the Al atom and H to the As atom.", "r²SCAN+rVV10": 1.07, "HSE06-D3(BJ)": 1.11, "rev-vdW-DF2": 1.02, "RPBE": 1.06}, {"member": "GaP, at two bonded surface atoms (bare Ga and bare P)", "note": "Its reaction energy is for the product in which GeH₃ goes to the P atom and H to the Ga atom, and its other values are for a path on which GeH₃ goes to the Ga atom and H to the P atom.", "r²SCAN+rVV10": 1.21, "HSE06-D3(BJ)": 1.25, "rev-vdW-DF2": 1.17, "RPBE": 1.34}], "agreement": {"margin": 0.03, "all methods but RPBE": {"on_each_member's_sign": {"agree": 2, "disagree": 0}, "on_each_pair's_order": {"agree": 1, "disagree": 0}}, "all methods": {"on_each_member's_sign": {"agree": 2, "disagree": 0}, "on_each_pair's_order": {"agree": 1, "disagree": 0}}, "HSE06-D3(BJ) against r²SCAN+rVV10": {"on_each_member's_sign": {"agree": 2, "disagree": 0}, "on_each_pair's_order": {"agree": 1, "disagree": 0}, "mean_difference": 0.04, "mean_absolute_difference_as_percent_of_the_mean_size": 3.5, "mean_absolute_difference_in_changes_between_members_as_percent_of_their_mean_size": 0.0}, "rev-vdW-DF2 against r²SCAN+rVV10": {"on_each_member's_sign": {"agree": 2, "disagree": 0}, "on_each_pair's_order": {"agree": 1, "disagree": 0}, "mean_difference": -0.045, "mean_absolute_difference_as_percent_of_the_mean_size": 3.9, "mean_absolute_difference_in_changes_between_members_as_percent_of_their_mean_size": 7.1}, "RPBE against r²SCAN+rVV10": {"on_each_member's_sign": {"agree": 2, "disagree": 0}, "on_each_pair's_order": {"agree": 1, "disagree": 0}, "mean_difference": 0.06, "mean_absolute_difference_as_percent_of_the_mean_size": 6.1, "mean_absolute_difference_in_changes_between_members_as_percent_of_their_mean_size": 100.0}}}, {"quantity": "the saddle's energy from the gas, in eV", "methods_and_checks": ["Plane-wave PAW DFT on slabs in VASP 6.6.1, with no zero-point terms. A learned potential proposed the structures, r²SCAN+rVV10 converged them, and any other method is a single point on those. This sort of step missed our check against measurements. Against 3 measured activation energies of hydrides' and HCl's sticking on Si(001) and Ge(001), with zero-point terms added and the lowest of our mechanisms for each, r²SCAN+rVV10 was off by 0.33 eV on average (98% of their mean size), and too low in each. On the same structures the error was 0.26 eV (77%) in HSE06-D3(BJ), 0.21 eV (62%) in rev-vdW-DF2, 0.19 eV (57%) in RPBE. An apparent activation energy of sticking is only a rough measure of the saddle's energy from the gas. These checks, and any counts of repeated searches, are from calculations in our DFT code, another code. On our DFT code's structures for 81 cases, VASP's barriers and energies differed from that code's by a mean 0.016 eV in r²SCAN+rVV10 (1.4% of their mean size), by 0.009 eV or less in HSE06-D3(BJ) and RPBE (under 1%), and by 0.031 eV in rev-vdW-DF2 (3%). In the 38 quickest of 64 cases that were repeated whole, r²SCAN+rVV10's values differed by a median 0.013 eV (1%). But three of those searches ended with another path or site, and had values up to fourfold, or 1.5 eV, apart. RPBE has no dispersion term, so can put a state that dispersion binds, as it does a large adsorbed molecule, far too high. The methods' agreement is therefore also counted without it."], "members": [{"member": "AlAs, at two bonded surface atoms (bare Al and bare As)", "note": "Its reaction energy is for the product in which GeH₃ goes to the As atom and H to the Al atom, and its other values are for a path on which GeH₃ goes to the Al atom and H to the As atom.", "r²SCAN+rVV10": 0.61, "HSE06-D3(BJ)": 0.55, "rev-vdW-DF2": 0.62, "RPBE": 1.08}, {"member": "GaP, at two bonded surface atoms (bare Ga and bare P)", "note": "Its reaction energy is for the product in which GeH₃ goes to the P atom and H to the Ga atom, and its other values are for a path on which GeH₃ goes to the Ga atom and H to the P atom.", "r²SCAN+rVV10": 0.81, "HSE06-D3(BJ)": 0.75, "rev-vdW-DF2": 0.82, "RPBE": 1.34}], "agreement": {"margin": 0.03, "all methods but RPBE": {"on_each_member's_sign": {"agree": 2, "disagree": 0}, "on_each_pair's_order": {"agree": 1, "disagree": 0}}, "all methods": {"on_each_member's_sign": {"agree": 2, "disagree": 0}, "on_each_pair's_order": {"agree": 1, "disagree": 0}}, "HSE06-D3(BJ) against r²SCAN+rVV10": {"on_each_member's_sign": {"agree": 2, "disagree": 0}, "on_each_pair's_order": {"agree": 1, "disagree": 0}, "mean_difference": -0.06, "mean_absolute_difference_as_percent_of_the_mean_size": 8.5, "mean_absolute_difference_in_changes_between_members_as_percent_of_their_mean_size": 0.0}, "rev-vdW-DF2 against r²SCAN+rVV10": {"on_each_member's_sign": {"agree": 2, "disagree": 0}, "on_each_pair's_order": {"agree": 1, "disagree": 0}, "mean_difference": 0.01, "mean_absolute_difference_as_percent_of_the_mean_size": 1.4, "mean_absolute_difference_in_changes_between_members_as_percent_of_their_mean_size": 0.0}, "RPBE against r²SCAN+rVV10": {"on_each_member's_sign": {"agree": 2, "disagree": 0}, "on_each_pair's_order": {"agree": 1, "disagree": 0}, "mean_difference": 0.5, "mean_absolute_difference_as_percent_of_the_mean_size": 70.4, "mean_absolute_difference_in_changes_between_members_as_percent_of_their_mean_size": 30.0}}}, {"quantity": "the adsorption energy, in eV", "methods_and_checks": ["Plane-wave PAW DFT on slabs in VASP 6.6.1, with no zero-point terms. A learned potential proposed the structures, r²SCAN+rVV10 converged them, and any other method is a single point on those. This sort of step missed our check against measurements. Against 3 measured activation energies of hydrides' and HCl's sticking on Si(001) and Ge(001), with zero-point terms added and the lowest of our mechanisms for each, r²SCAN+rVV10 was off by 0.33 eV on average (98% of their mean size), and too low in each. On the same structures the error was 0.26 eV (77%) in HSE06-D3(BJ), 0.21 eV (62%) in rev-vdW-DF2, 0.19 eV (57%) in RPBE. An apparent activation energy of sticking is only a rough measure of the saddle's energy from the gas. These checks, and any counts of repeated searches, are from calculations in our DFT code, another code. On our DFT code's structures for 81 cases, VASP's barriers and energies differed from that code's by a mean 0.016 eV in r²SCAN+rVV10 (1.4% of their mean size), by 0.009 eV or less in HSE06-D3(BJ) and RPBE (under 1%), and by 0.031 eV in rev-vdW-DF2 (3%). In the 38 quickest of 64 cases that were repeated whole, r²SCAN+rVV10's values differed by a median 0.013 eV (1%). But three of those searches ended with another path or site, and had values up to fourfold, or 1.5 eV, apart. RPBE has no dispersion term, so can put a state that dispersion binds, as it does a large adsorbed molecule, far too high. The methods' agreement is therefore also counted without it."], "members": [{"member": "AlAs, at two bonded surface atoms (bare Al and bare As)", "note": "Its reaction energy is for the product in which GeH₃ goes to the As atom and H to the Al atom, and its other values are for a path on which GeH₃ goes to the Al atom and H to the As atom.", "r²SCAN+rVV10": -0.46, "HSE06-D3(BJ)": -0.57, "rev-vdW-DF2": -0.4, "RPBE": 0.02}, {"member": "GaP, at two bonded surface atoms (bare Ga and bare P)", "note": "Its reaction energy is for the product in which GeH₃ goes to the P atom and H to the Ga atom, and its other values are for a path on which GeH₃ goes to the Ga atom and H to the P atom.", "r²SCAN+rVV10": -0.41, "HSE06-D3(BJ)": -0.5, "rev-vdW-DF2": -0.35, "RPBE": 0.1}], "agreement": {"margin": 0.03, "all methods but RPBE": {"on_each_member's_sign": {"agree": 2, "disagree": 0}, "on_each_pair's_order": {"agree": 1, "disagree": 0}}, "all methods": {"on_each_member's_sign": {"agree": 0, "disagree": 1, "too_close_to_tell": 1}, "on_each_pair's_order": {"agree": 1, "disagree": 0}}, "HSE06-D3(BJ) against r²SCAN+rVV10": {"on_each_member's_sign": {"agree": 2, "disagree": 0}, "on_each_pair's_order": {"agree": 1, "disagree": 0}, "mean_difference": -0.1, "mean_absolute_difference_as_percent_of_the_mean_size": 23.0, "mean_absolute_difference_in_changes_between_members_as_percent_of_their_mean_size": 40.0}, "rev-vdW-DF2 against r²SCAN+rVV10": {"on_each_member's_sign": {"agree": 2, "disagree": 0}, "on_each_pair's_order": {"agree": 1, "disagree": 0}, "mean_difference": 0.06, "mean_absolute_difference_as_percent_of_the_mean_size": 13.8, "mean_absolute_difference_in_changes_between_members_as_percent_of_their_mean_size": 0.0}, "RPBE against r²SCAN+rVV10": {"on_each_member's_sign": {"agree": 0, "disagree": 1, "too_close_to_tell": 1}, "on_each_pair's_order": {"agree": 1, "disagree": 0}, "mean_difference": 0.495, "mean_absolute_difference_as_percent_of_the_mean_size": 113.8, "mean_absolute_difference_in_changes_between_members_as_percent_of_their_mean_size": 60.0}}}, {"quantity": "the reaction energy, in eV", "methods_and_checks": ["Plane-wave PAW DFT on slabs in VASP 6.6.1, with no zero-point terms. A learned potential proposed the structures, r²SCAN+rVV10 converged them, and any other method is a single point on those. This sort of step missed our check against measurements. Against 3 measured activation energies of hydrides' and HCl's sticking on Si(001) and Ge(001), with zero-point terms added and the lowest of our mechanisms for each, r²SCAN+rVV10 was off by 0.33 eV on average (98% of their mean size), and too low in each. On the same structures the error was 0.26 eV (77%) in HSE06-D3(BJ), 0.21 eV (62%) in rev-vdW-DF2, 0.19 eV (57%) in RPBE. An apparent activation energy of sticking is only a rough measure of the saddle's energy from the gas. These checks, and any counts of repeated searches, are from calculations in our DFT code, another code. On our DFT code's structures for 81 cases, VASP's barriers and energies differed from that code's by a mean 0.016 eV in r²SCAN+rVV10 (1.4% of their mean size), by 0.009 eV or less in HSE06-D3(BJ) and RPBE (under 1%), and by 0.031 eV in rev-vdW-DF2 (3%). In the 38 quickest of 64 cases that were repeated whole, r²SCAN+rVV10's values differed by a median 0.013 eV (1%). But three of those searches ended with another path or site, and had values up to fourfold, or 1.5 eV, apart. RPBE has no dispersion term, so can put a state that dispersion binds, as it does a large adsorbed molecule, far too high. The methods' agreement is therefore also counted without it."], "members": [{"member": "AlAs, at two bonded surface atoms (bare Al and bare As)", "note": "Its reaction energy is for the product in which GeH₃ goes to the As atom and H to the Al atom, and its other values are for a path on which GeH₃ goes to the Al atom and H to the As atom.", "r²SCAN+rVV10": -0.83, "HSE06-D3(BJ)": -0.98, "rev-vdW-DF2": -0.73, "RPBE": -0.16}, {"member": "GaP, at two bonded surface atoms (bare Ga and bare P)", "note": "Its reaction energy is for the product in which GeH₃ goes to the P atom and H to the Ga atom, and its other values are for a path on which GeH₃ goes to the Ga atom and H to the P atom.", "r²SCAN+rVV10": -0.95, "HSE06-D3(BJ)": -1.09, "rev-vdW-DF2": -0.83, "RPBE": -0.19}], "agreement": {"margin": 0.03, "all methods but RPBE": {"on_each_member's_sign": {"agree": 2, "disagree": 0}, "on_each_pair's_order": {"agree": 1, "disagree": 0}}, "all methods": {"on_each_member's_sign": {"agree": 2, "disagree": 0}, "on_each_pair's_order": {"agree": 0, "disagree": 0, "too_close_to_tell": 1}}, "HSE06-D3(BJ) against r²SCAN+rVV10": {"on_each_member's_sign": {"agree": 2, "disagree": 0}, "on_each_pair's_order": {"agree": 1, "disagree": 0}, "mean_difference": -0.145, "mean_absolute_difference_as_percent_of_the_mean_size": 16.3, "mean_absolute_difference_in_changes_between_members_as_percent_of_their_mean_size": 8.3}, "rev-vdW-DF2 against r²SCAN+rVV10": {"on_each_member's_sign": {"agree": 2, "disagree": 0}, "on_each_pair's_order": {"agree": 1, "disagree": 0}, "mean_difference": 0.11, "mean_absolute_difference_as_percent_of_the_mean_size": 12.4, "mean_absolute_difference_in_changes_between_members_as_percent_of_their_mean_size": 16.7}, "RPBE against r²SCAN+rVV10": {"on_each_member's_sign": {"agree": 2, "disagree": 0}, "on_each_pair's_order": {"agree": 0, "disagree": 0, "too_close_to_tell": 1}, "mean_difference": 0.715, "mean_absolute_difference_as_percent_of_the_mean_size": 80.3, "mean_absolute_difference_in_changes_between_members_as_percent_of_their_mean_size": 75.0}}}]}